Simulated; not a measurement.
{"formula": "Hf2Cu2In", "space_group": "P4/mbm", "property": "relaxed structure and formation energy", "method": {"name": "r²SCAN", "program": "dft", "known_error": "On alloys and other crystals with few anions or none in our tests, it missed measured formation enthalpies by 0.05 eV per atom and volumes by 1.5% on average. Its competing phases and elements may have used one too. Put on one zero, their energies agreed within 0.13 meV per atom in nine of ten, but about one magnetic run in fifty ended in another state."}, "notes": ["A learned potential took the relaxation's first steps, and DFT finished it. No distortion of lower symmetry was looked for, except any that an order of spins or orbitals brings, so the crystal may be unstable against one.", "The values with spin–orbit coupling rest on a further run, with no atom moved. All the others leave it out.", "The hull is built from a list of measured and predicted phases of these elements, in the same method. Most of those were relaxed by a learned potential and then loosely by DFT, which in a few left the potential's cell as it was.", "In our tests the cohesive energies of 22 transition metals missed by 0.4 eV per atom on average, and a compound carries its elements' errors in proportion.", "The states at the Fermi level are averaged over about 0.1 eV.", "The formation energy is relative to hcp Hf, fcc Cu and tetragonal In."], "structure": {"cell": {"a": 7.004, "c": 3.558}, "sites": [["Hf", "4g", 0.1684, 0.6684, 0], ["Cu", "4h", 0.3758, 0.8758, 0.5], ["In", "2b", 0, 0, 0.5]], "relaxed_in": "r²SCAN", "before_relaxation": {"source": "a calculated one from the Materials Cloud three-dimensional crystals database, as copied in the data set Massive Atomic Diversity", "space_group": "P4/mbm", "cell": {"a": 6.992, "c": 3.508}, "sites": [["Hf", "4g", 0.169, 0.669, 0], ["Cu", "4h", 0.3761, 0.8761, 0.5], ["In", "2b", 0, 0, 0.5]]}}, "values": {"formation_energy_eV_per_atom": -0.271, "energy_above_hull_meV_per_atom": 12, "cohesive_energy_eV_per_atom": 4.85, "band_gap_eV": 0.0, "states_at_fermi_level_per_eV_per_atom": 0.52, "unenhanced_sommerfeld_coefficient_mJ_per_K2_per_mol_of_atoms": 1.23, "density_g_per_cm3": 11.39, "volume_Å3_per_atom": 17.46, "magnetic_order": "none", "formation_energy_with_spin_orbit_eV_per_atom": -0.273, "band_gap_with_spin_orbit_eV": 0.0, "states_at_fermi_level_with_spin_orbit_per_eV_per_atom": 0.53, "dimensions_of_bonding": 3, "is_polar": false, "nearest_neighbours_Å": {"Cu–Cu": 2.46, "Hf–Cu": 2.72, "Cu–In": 2.77}, "neighbours": {"Hf": "6 Cu (2 at 2.72 and 4 at 2.73 Å), 4 In at 3.15 Å and 1 Hf at 3.34 Å", "Cu": "1 Cu at 2.46 Å, 6 Hf (2 at 2.72 and 4 at 2.73 Å) and 2 In at 2.77 Å", "In": "4 Cu at 2.77 Å, 8 Hf at 3.15 Å and 2 In at 3.56 Å"}, "lowest_mixture_of_other_formulas": [{"formula": "Hf7Cu10", "space_group": "Cmce", "share_of_atoms": 0.486, "formation_energy_eV_per_atom": -0.19, "structure_is_from": "the Materials Project"}, {"formula": "HfIn", "space_group": "P4/mmm", "share_of_atoms": 0.286, "formation_energy_eV_per_atom": -0.257, "structure_is_by_analogy": true}, {"formula": "Cu2HfIn", "space_group": "Fm-3m", "share_of_atoms": 0.229, "formation_energy_eV_per_atom": -0.212, "structure_is_from": "the Materials Project"}], "energy_above_that_mixture_meV_per_atom": -57}, "notes_on_the_results": {"notes": ["The crystal lies 12 meV per atom above another structure of this formula, one from the Materials Project in space group P4_2/mnm. That structure has a formation energy of −0.283 eV per atom and 17.3 Å³ per atom, and is listed with 20 atoms in its primitive cell. On its own mesh of k-points, that structure's gap is zero in r²SCAN.", "No lower state came from starting with parallel or opposed spins."]}, "run_times": {"relaxation_and_ground_state": ["r²SCAN single point, 11 runs: from 10 s (10 atoms, 180 k-points, light settings) to 44 s (10 atoms, 180 k-points, spin-polarised, light settings) on 4 vCPUs (AMD EPYC), summing to 4.3 min.", "r²SCAN single point (20 atoms, 96 k-points, spin-polarised, light settings): 15 s on 16 vCPUs (AMD EPYC).", "r²SCAN relaxation (10 atoms, 216 k-points, 5 steps): 24 s on 4 vCPUs (AMD EPYC).", "r²SCAN single point with band energies (10 atoms, 252 k-points, bands at 138 k-points): 11 s on 16 vCPUs (AMD EPYC).", "r²SCAN single point with density of states (10 atoms, 108 k-points, 864-point k-mesh for the density of states): 17 s on 4 vCPUs (AMD EPYC).", "r²SCAN+SOC single point with density of states (10 atoms, 108 k-points, 864-point k-mesh for the density of states): 18 s on 16 vCPUs (AMD EPYC).", "Together these used 32 vCPU-minutes."]}}